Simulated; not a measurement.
{"formula": "IrO2", "space_group": "P4_2/mnm", "property": "dilute substitutional solute", "of": {"solute": "Si"}, "method": {"name": "r²SCAN supercell, relaxed in a fixed cell and corrected for its strain", "program": "dft", "known_error": "In pure non-magnetic metals, plain r²SCAN missed 22 measured heats of solution by 0.13 eV on average and up to 0.5, 32 changes of volume by 0.6 Å³ and up to 3.8, with transition metals' the worst, and 18 bindings with a vacancy by 0.07 eV and up to 0.2, and all three heats at saturation were 0.3 to 0.7 eV too high; no compound was checked."}, "notes": ["One atom of Si took the place of one of Ir or O in a supercell of 72 atoms that repeats every 9.5 Å, and the atoms were relaxed in the fixed cell. Each of two unlike sites was calculated.", "No site between the atoms was calculated. Each relaxation kept its starting symmetry, so a lower form with less would have been missed. Zero-point motion and the entropy of vibrations are left out.", "The values leave out spin–orbit coupling."], "caution": "Some of these results are doubtful; see the notes after them.", "values": {"replaces": "Ir", "heat_of_solution_from_its_element_eV": -5.32, "chemical_potential_of_the_replaced_atom_for_that_heat_from_its_element_eV": -0.65, "heat_of_solution_at_saturation_eV": 1.55, "change_of_volume_Å3_per_solute_atom": -8.4}, "structure": {"cell": {"a": 4.487, "c": 3.162}, "sites": [["Ir", "2a", 0, 0, 0], ["O", "4f", 0.3087, 0.3087, 0]], "relaxed_in": "r²SCAN", "starting_structure": "a measured one from the Crystallography Open Database"}, "ground_state": {"method": "r²SCAN", "program": "dft", "energy_above_hull_meV_per_atom": 0, "magnetic_order": "none"}, "notes_on_the_results": {"notes": ["Its heat of solution on Ir is −5.32 eV, counted from Si (space group Fd-3m), so dissolving it gives off heat. That is for the growth of the host that favours the solute most, with a chemical potential, counted from the element at 0 K, of −0.65 eV for Ir, in equilibrium with O₂ gas at 1000 K and 1 bar. It would be 3.03 eV on O, in the growth that favours each. At saturation the heat on Ir is 1.55 eV, with chemical potentials, counted from the elements at 0 K, of −6.22 eV for Si and 0.00 eV for Ir, in equilibrium with solid SiO₂ from the Materials Project. The higher that is, the less dissolves.", "Relaxing moves the nearest atoms: 6 O by 0.15 Å inwards on average. By the cell's stress and the host's bulk modulus, each atom of Si would shrink the crystal by 8.4 Å³, or 79% of a mean atom's volume. For the fixed cell's strain, 0.06 eV has been taken off its energy there. For so large a misfit, larger cells changed the heats by up to 0.2 eV in our tests. No moment was put on the solute."]}, "run_times": {"this_property": ["Choice of a supercell: 2 s on 16 vCPUs (AMD EPYC).", "r²SCAN single point, 7 runs: from 12 s (6 atoms, 2,160 k-points) to 5.8 min (72 atoms, 180 k-points) on 16 vCPUs (AMD EPYC), summing to 13 min.", "r²SCAN relaxation in a fixed cell, 4 runs (72 atoms, 3×3×3 k-mesh): from 37 s to 79 s (both of those: 5 steps) on 16 vCPUs (AMD EPYC), summing to 3.7 min.", "Together these used 4.3 vCPU-hours.", "Its runs, timed or not, include those on the perfect crystal, but not any shared ones behind its elements' energies and its competing phases."]}}